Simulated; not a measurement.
{"title": "On fluorinated α-Al₂O₃(0001), with 15.3 F per nm², one Al atom takes 2 CH₃ in exchange for the surface's halide", "sort": "ligand exchange", "process": "A model of a step in thermal atomic layer etching. Materials and reagents are varied systematically, so this pair needn't be a known or workable etch.", "surface": "fluorinated α-Al₂O₃(0001), with 15.3 F per nm². The reacting atom is one of the top Al atoms, chosen for its bonds to F. It starts with 3 O and 3 F as neighbours, of which no F is terminal.", "notation": "Each energy is that of its equation's right side less the left, so it's negative where energy is released. What isn't in square brackets is a gas.", "series": [{"series": "On fluorides and fluorinated surfaces, a metal atom takes 2 CH₃ in exchange for the surface's halide", "what_changes": "the surface", "here": "fluorinated α-Al₂O₃(0001), with 15.3 F per nm²"}, {"series": "On surfaces of Al₂O₃ that end in a halide, a metal atom takes 2 CH₃ in exchange for the surface's halide", "what_changes": "the face or the site", "here": "fluorinated α-Al₂O₃(0001), with 15.3 F per nm²"}, {"series": "On fluorinated α-Al₂O₃(0001), with 15.3 F per nm², one Al atom takes 2 of an anionic ligand in exchange for the surface's halide", "what_changes": "the ligand", "here": "CH₃"}, {"series": "On fluorinated α-Al₂O₃(0001), with 15.3 F per nm², one Al atom takes one CH₃ after another", "what_changes": "their number", "here": 2}], "method": {"slab": "The slab was cut from the bulk crystal, with 4 Al–O₃–Al layers, of which the lowest is held. Each outer Al and its three O were replaced by three F. Its back has the same ending, which is held too. For this record DFT relaxed all but the 28 held atoms of the slab's 126 (Al₄₂O₄₂F₄₂), in a periodic cell of 12.58 by 12.58 Å at 120° (1.37 nm²) that is 25 Å high.", "dft": "Plane-wave PAW DFT in our DFT code, with a cutoff of 570 eV (around which the plane waves fade out), the Γ point alone, Gaussian smearing of 0.02 eV and a dipole correction. Each gas is one molecule in a box, at the same cutoff. Structures were converged on r²SCAN+rVV10's own forces, to 0.03 eV/Å unless a doubt says otherwise, by our optimiser, in which a learned potential only chooses the next point. Each energy is then a single point with a search for lower electronic states, magnetic ones included. The values in HSE06-D3(BJ), rev-vdW-DF2, RPBE and ωB97M-V are such single points on r²SCAN+rVV10's structures, and not those methods' own minima or saddles. RPBE has no dispersion term, so can put a state that dispersion binds, as it does a large adsorbed molecule, far too high.", "search": "Each changed surface was searched with the potential PET-MAD-S 1.6, learned from r²SCAN without spin, with D3(BJ) added, in 144 to 480 relaxations from random starts, short hot dynamics, ligands placed anew and hops of anions. Only forms in which every ligand is whole and bonded to the reacting atom, and no other metal atom has moved by over 1.6 Å, were counted. Those counts include a deeper search, from new starts and with more moves of anions, for the surface with 2 CH₃ on its Al atom and 2 F fewer and the surface without its Al atom and 3 F. The vacancy was also searched without the limit on moves, which gained 0.1 eV at most. Molecules' shapes and spins were searched with the learned potential OrbMol-v2. DFT relaxed the lowest one or few of each, and its own lowest is given. A lower form may exist."}, "known_errors": ["This sort missed our check against the temperatures at which chlorosilanes and TiCl₄ begin to etch fluoride powders, which tests only an order. Over 17 cases, the energy of an atom's whole removal from one flat face in r²SCAN+rVV10 put 28 of 38 like pairs (74%) in the measured order, where the mark was 75% and chance gives 50%. Those cases rest on seven slabs, and no other ligand or sort of surface was tested.", "A search with twice the effort and another seed led DFT to a form of one of the changed surfaces over 0.1 eV lower in 11 of 46 repeated cases (by up to 1.33 eV). Those repeats were made without any deeper search. On halides, slabs with 1.5 to 2.1 times the atoms changed 12 cases' energies by 0.076 eV on average (2.1% of their mean size), and by at most 0.22. VASP, on the same structures and where it found the same total moments, changed 26 cases' energies by 0.035 eV on average (1.3% of their mean size), and by at most 0.18. A finer k-mesh changed 24 cases' energies by 0.007 eV on average (0.2% of their mean size), and by at most 0.08.", "With two or more ligands on the atom, one search alone can miss a far lower form. ", "Molecules and crystals passed our check of the changes between like cases, against measured or tabulated enthalpies, which include the vibrations that these energies lack. r²SCAN+rVV10's mean errors, with their shares of the enthalpies' mean size, were 0.17 eV (5%) for 19 sublimations of halides, 0.10 eV (9%) for 13 gaseous dimers and adducts, 0.31 eV (33%) for 9 gas reactions that each exchange two to four F for Cl (half of it from InF₃ alone) and 0.33 eV (35%) for 4 reactions that form gaseous acetylacetonates. In the first two groups its values mostly lie above the enthalpies. On r²SCAN+rVV10's structures the four shares were 4, 8, 50 and 52% in HSE06-D3(BJ); 11, 10, 39 and 46% in rev-vdW-DF2; 43, 42, 41 and 53% in RPBE; 4, 5, 35 and 24% in ωB97M-V.", "Energies are electronic ones, extrapolated to no smearing, with no zero-point, thermal or entropy terms and no spin–orbit coupling. They hold for this slab and coverage, and the slab's size wasn't varied for this case.", "These are differences between minima. No barrier was calculated, nor any decomposition of the ligands, and each gas is the one written molecule, though some would condense or form larger ones."], "doubts": ["Its metal atoms are sixfold, under a closed layer of bridging F, so it's probably far less reactive than a rough fluorinated surface."], "values": [{"quantity": "energy to take up the last ligand from its acid", "definition": "[the surface with 1 CH₃ on its Al atom and 1 F fewer] + CH₄ → [the surface with 2 CH₃ on its Al atom and 2 F fewer] + HF", "eV": {"r²SCAN+rVV10": 3.3, "HSE06-D3(BJ)": 3.06, "rev-vdW-DF2": 3.14, "RPBE": 3.35, "ωB97M-V": 3.18}, "agreement": "The 4 methods with dispersion agree on the sign, and span 0.24 eV, or 7% of r²SCAN+rVV10's value. RPBE, without dispersion, has the same sign as r²SCAN+rVV10."}, {"quantity": "energy for the atom to leave with its ligands", "definition": "[the surface with 2 CH₃ on its Al atom and 2 F fewer] → [the surface without its Al atom and 3 F] + AlF(CH₃)₂", "eV": {"r²SCAN+rVV10": 2.34, "HSE06-D3(BJ)": 2.29, "rev-vdW-DF2": 1.63, "RPBE": -0.39, "ωB97M-V": 2.25}, "agreement": "The 4 methods with dispersion agree on the sign, and span 0.71 eV, or 30% of r²SCAN+rVV10's value. RPBE, without dispersion, has the opposite sign to r²SCAN+rVV10."}, {"quantity": "energy for the atom to leave as its plain halide", "definition": "[the starting surface] → [the surface without its Al atom and 3 F] + AlF₃", "eV": {"r²SCAN+rVV10": 4.86, "HSE06-D3(BJ)": 4.6, "rev-vdW-DF2": 4.01, "RPBE": 2.45, "ωB97M-V": 4.67}, "agreement": "The 4 methods with dispersion agree on the sign, and span 0.85 eV, or 17% of r²SCAN+rVV10's value. RPBE, without dispersion, has the same sign as r²SCAN+rVV10."}, {"quantity": "energy of the whole removal from this site", "definition": "[the starting surface] + 2 CH₄ → [the surface without its Al atom and 3 F] + AlF(CH₃)₂ + 2 HF", "eV": {"r²SCAN+rVV10": 8.66, "HSE06-D3(BJ)": 8.14, "rev-vdW-DF2": 7.64, "RPBE": 5.99, "ωB97M-V": 8.34}, "agreement": "The 4 methods with dispersion agree on the sign, and span 1.02 eV, or 12% of r²SCAN+rVV10's value. RPBE, without dispersion, has the same sign as r²SCAN+rVV10."}, {"quantity": "dimerisation energy of the product", "definition": "2 AlF(CH₃)₂ → (AlF(CH₃)₂)₂", "eV": {"r²SCAN+rVV10": -2.06, "HSE06-D3(BJ)": -1.92, "rev-vdW-DF2": -1.77, "RPBE": -1.4, "ωB97M-V": -1.95}, "agreement": "The 4 methods with dispersion agree on the sign, and span 0.29 eV, or 14% of r²SCAN+rVV10's value. RPBE, without dispersion, has the same sign as r²SCAN+rVV10."}, {"quantity": "energy to take up the last ligand from another reagent", "definition": "[the surface with 1 CH₃ on its Al atom and 1 F fewer] + Al(CH₃)₃ → [the surface with 2 CH₃ on its Al atom and 2 F fewer] + AlF(CH₃)₂", "eV": {"r²SCAN+rVV10": 1.13, "HSE06-D3(BJ)": 1.02, "rev-vdW-DF2": 1.04, "RPBE": 1.29, "ωB97M-V": 1.06}, "agreement": "The 4 methods with dispersion agree on the sign, and span 0.11 eV, or 10% of r²SCAN+rVV10's value. RPBE, without dispersion, has the same sign as r²SCAN+rVV10."}, {"quantity": "energy of the whole removal from this site by that reagent", "definition": "[the starting surface] + 2 Al(CH₃)₃ → [the surface without its Al atom and 3 F] + 3 AlF(CH₃)₂", "eV": {"r²SCAN+rVV10": 4.32, "HSE06-D3(BJ)": 4.06, "rev-vdW-DF2": 3.43, "RPBE": 1.87, "ωB97M-V": 4.11}, "agreement": "The 4 methods with dispersion agree on the sign, and span 0.89 eV, or 21% of r²SCAN+rVV10's value. RPBE, without dispersion, has the same sign as r²SCAN+rVV10."}], "states": {"about": "All of these are r²SCAN+rVV10's, unless a key names another method. An atom's number is its place in the cell, and a bonded neighbour is any atom within about 1.3 times the sum of the covalent radii. A slab's gap and edges are those of the whole thin slab at its k-points, surface states and underside included, so they aren't the material's own. Where a molecule has no bound empty level, its LUMO is a state of its box. The dipole is the whole cell's, and is positive where its positive end is on top. Numbers differ from state to state. Positions are those of the reacting atom, its ligands and their bonded neighbours, or of the atoms around a vacancy, with the vacuum along +z.", "each": [{"state": "the starting surface", "formula": "Al₄₂O₄₂F₄₂", "bonded_neighbours_Å": {"Al104": "F113 1.76, F116 1.76, F120 1.76, O79 1.92, O74 1.92, O73 1.92"}, "bonds_that_tie_it_to_the_surface_Å": {"Al104": [1.76, 1.76, 1.76, 1.92, 1.92, 1.92]}, "bader_charges_e": {"Al104": 2.62}, "gap_eV": {"r²SCAN+rVV10": 7.71, "HSE06-D3(BJ)": 8.7}, "band_edges_from_the_vacuum_eV": {"r²SCAN+rVV10": {"highest_filled": -9.32, "lowest_empty": -1.61}, "HSE06-D3(BJ)": {"highest_filled": -10.19, "lowest_empty": -1.5}}, "dipole_e_Å": -0.04, "positions_Å": "O73 1.11 0.96 10.24; O74 0.28 -1.44 10.24; O79 -1.39 0.48 10.24; Al104 0.00 0.00 11.48; F113 1.52 -0.31 12.31; F116 -1.03 -1.15 12.31; F120 -0.49 1.47 12.31"}, {"state": "the surface with 1 CH₃ on its Al atom and 1 F fewer", "formula": "Al₄₂CH₃O₄₂F₄₁", "bonded_neighbours_Å": {"Al104": "F116 1.77, F113 1.79, O79 1.92, O73 1.93, O74 1.99, C126 2.03"}, "bonds_that_tie_it_to_the_surface_Å": {"Al104": [1.77, 1.79, 1.92, 1.93, 1.99]}, "ligands'_bonds_to_metal_atoms_Å": ["CH₃: C126–Al92 2.24, C126–Al104 2.03"], "rise_from_its_starting_place_Å": 0.06, "bader_charges_e": {"Al104": 2.58, "C126": -0.9, "sum over the ligands": -0.76}, "gap_eV": {"r²SCAN+rVV10": 7.04, "HSE06-D3(BJ)": 7.82}, "dipole_e_Å": 0.14}, {"state": "the surface with 2 CH₃ on its Al atom and 2 F fewer", "formula": "Al₄₂C₂H₆O₄₂F₄₀", "other_starts_relaxed_by_dft_lie_higher_by_eV": [0.62, 0.8, 0.91], "bonded_neighbours_Å": {"Al104": "F113 1.81, O79 1.94, O74 1.97, O73 2.00, C129 2.05, C125 2.07"}, "bonds_that_tie_it_to_the_surface_Å": {"Al104": [1.81, 1.94, 1.97, 2.0]}, "ligands'_bonds_to_metal_atoms_Å": ["CH₃: C125–Al92 2.20, C125–Al104 2.07", "CH₃: C129–Al96 2.20, C129–Al104 2.05"], "rise_from_its_starting_place_Å": 0.11, "bader_charges_e": {"Al104": 2.55, "C125": -0.89, "C129": -0.91, "sum over the ligands": -1.54}, "gap_eV": {"r²SCAN+rVV10": 6.81, "HSE06-D3(BJ)": 7.55}, "band_edges_from_the_vacuum_eV": {"r²SCAN+rVV10": {"highest_filled": -8.01, "lowest_empty": -1.21}, "HSE06-D3(BJ)": {"highest_filled": -8.64, "lowest_empty": -1.09}}, "dipole_e_Å": 0.27, "positions_Å": "O73 1.10 0.96 10.26; O74 0.27 -1.44 10.26; O79 -1.40 0.47 10.29; Al92 -1.76 2.06 11.21; Al96 -0.89 -2.57 11.21; Al104 -0.04 -0.02 11.58; F113 1.60 -0.41 12.25; C125 -0.32 1.61 12.82; H126 0.42 1.03 13.37; H127 0.20 2.55 12.75; H128 -1.12 1.71 13.56; C129 -1.11 -1.17 12.90; H130 -0.35 -0.87 13.62; H131 -1.99 -0.55 13.06; H132 -1.37 -2.13 13.34"}, {"state": "CH₄", "formula": "CH₄", "bonded_neighbours_Å": {"H1": "C2 1.09"}, "bader_charges_e": {"H1": -0.01, "C2": 0.02}}, {"state": "HF", "formula": "HF", "bonded_neighbours_Å": {"H1": "F2 0.92"}, "bader_charges_e": {"H1": 0.72, "F2": -0.72}}, {"state": "the surface without its Al atom and 3 F", "formula": "Al₄₁O₄₂F₃₉", "bonded_neighbours_Å": {"O74": "Al96 1.75, Al70 1.79, Al62 1.88", "O79": "Al92 1.75, Al69 1.79, Al62 1.88", "O73": "Al95 1.75, Al67 1.79, Al62 1.88", "Al96": "O74 1.75, O78 1.82, O83 1.86, F112 1.85, F118 1.86", "Al92": "O79 1.75, O76 1.82, O82 1.86, F106 1.85, F116 1.86", "Al95": "O73 1.75, O81 1.82, O88 1.86, F115 1.85, F111 1.86", "F116": "Al103 1.78, Al92 1.86", "F111": "Al99 1.78, Al95 1.86"}, "gap_eV": {"r²SCAN+rVV10": 6.72, "HSE06-D3(BJ)": 7.78}, "dipole_e_Å": 0.28, "positions_Å": "O73 7.45 11.89 10.23; O74 6.58 9.39 10.23; O79 4.84 11.39 10.23; Al92 4.46 12.93 10.98; Al95 8.96 11.46 10.98; Al96 5.44 8.29 10.98; F111 8.82 12.80 12.26; F116 3.37 12.13 12.26"}, {"state": "AlF(CH₃)₂", "formula": "AlC₂H₆F", "bonded_neighbours_Å": {"Al1": "F2 1.66, C3 1.94, C7 1.94"}, "bader_charges_e": {"Al1": 2.41, "F2": -0.89, "C3": -0.77, "C7": -0.77}, "homo_lumo_gap_eV": {"r²SCAN+rVV10": 6.17, "HSE06-D3(BJ)": 6.69}, "positions_Å": "Al1 7.69 8.37 7.83; F2 7.63 8.14 6.19; C3 7.20 6.86 8.94; H4 6.62 7.17 9.82; H5 6.61 6.12 8.40; H6 8.09 6.36 9.32; C7 8.29 10.10 8.44; H8 7.84 10.39 9.40; H9 9.38 10.09 8.60; H10 8.09 10.89 7.72"}, {"state": "AlF₃", "formula": "AlF₃", "bonded_neighbours_Å": {"Al1": "F4 1.63, F3 1.63, F2 1.63"}, "bader_charges_e": {"Al1": 2.6, "F4": -0.87}}, {"state": "(AlF(CH₃)₂)₂", "formula": "Al₂C₄H₁₂F₂", "bonded_neighbours_Å": {"Al1": "F2 1.83, F12 1.83, C7 1.94, C3 1.94", "Al11": "F12 1.83, F2 1.83, C17 1.94, C13 1.94"}, "bader_charges_e": {"Al1": 2.46, "Al11": 2.46, "F12": -0.92, "C17": -0.75}}, {"state": "Al(CH₃)₃", "formula": "AlC₃H₉", "bonded_neighbours_Å": {"Al1": "C2 1.95, C10 1.95, C6 1.95"}, "bader_charges_e": {"Al1": 2.35, "C10": -0.75}}]}, "run_times": ["r²SCAN+rVV10 relaxation in our DFT code, with the learned potential PET-MAD choosing the steps, 8 runs (122 to 132 atoms): 31 to 90 s each on 16 vCPUs (AMD EPYC, Intel Xeon).", "r²SCAN+rVV10 single point in our DFT code, with a search for lower electronic states, 8 runs (122 to 132 atoms): 44 to 105 s each on 16 vCPUs (AMD EPYC, Intel Xeon).", "search for low forms with the learned potential PET-MAD and D3(BJ), 7 runs (122 to 132 atoms): 1,167 to 4,270 s each on 16 vCPUs (AMD EPYC, Intel Xeon).", "search for low forms with the learned potential PET-MAD and D3(BJ) (126 atoms): 1,660 s on 32 vCPUs (Intel Xeon).", "rev-vdW-DF2 single point in our DFT code, with a search for lower electronic states, 5 runs (122 to 132 atoms): 33 to 85 s each on 16 vCPUs (AMD EPYC, Intel Xeon).", "RPBE single point in our DFT code, with a search for lower electronic states, 5 runs (122 to 132 atoms): 27 to 49 s each on 16 vCPUs (AMD EPYC).", "HSE06-D3(BJ) single point in our DFT code, with a search for lower electronic states, 5 runs (122 to 132 atoms): 11 to 15 s each on one H200.", "ωB97M-V single point in our DFT code, with a search for lower electronic states, 5 runs (122 to 132 atoms): 24 to 27 s each on one H200.", "search for a molecule's low forms with the learned potential OrbMol-v2, 6 runs (2 to 19 atoms): 12 to 127 s each on 8 vCPUs (AMD EPYC).", "r²SCAN+rVV10 relaxation of a molecule in our DFT code, with the learned potential OrbMol-v2 choosing the steps, 6 runs (2 to 20 atoms): 12 to 58 s each on 16 vCPUs (AMD EPYC, Intel Xeon).", "r²SCAN+rVV10 single point of a molecule in our DFT code, with a search for lower electronic states, 5 runs (2 to 13 atoms): 29 to 50 s each on 8 vCPUs (AMD EPYC).", "rev-vdW-DF2 single point of a molecule in our DFT code, with a search for lower electronic states, 6 runs (2 to 20 atoms): 18 to 57 s each on 8 vCPUs (AMD EPYC).", "RPBE single point of a molecule in our DFT code, with a search for lower electronic states, 6 runs (2 to 20 atoms): 9 to 34 s each on 8 vCPUs (AMD EPYC).", "HSE06-D3(BJ) single point of a molecule in our DFT code, with a search for lower electronic states, 5 runs (2 to 13 atoms): 19 to 41 s each on 8 vCPUs (AMD EPYC).", "ωB97M-V single point of a molecule in our DFT code, with a search for lower electronic states, 3 runs (2 to 5 atoms): 63 to 72 s each on 8 vCPUs (AMD EPYC).", "a run of our DFT code that needed more memory, 3 runs (10 to 20 atoms): 31 to 67 s each on 8 vCPUs (AMD EPYC).", "ωB97M-V single point of a molecule in our DFT code, with a search for lower electronic states, 2 runs (10 to 13 atoms): 19 s each on one H200.", "r²SCAN+rVV10 single point of a molecule in our DFT code, with a search for lower electronic states (20 atoms): 70 s on 16 vCPUs (Intel Xeon).", "HSE06-D3(BJ) single point of a molecule in our DFT code, with a search for lower electronic states (20 atoms): 10 s on one H100.", "ωB97M-V single point of a molecule in our DFT code, with a search for lower electronic states (20 atoms): 19 s on one H100."]}